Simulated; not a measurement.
{"formula": "Ru5RhAl6", "space_group": "Cmmm", "property": "orbital make-up of the electronic states", "method": {"name": "r²SCAN, with Löwdin's projections of the states", "program": "our DFT code", "known_error": "In our tests on 61 crystals, our DFT code and VASP agreed within 0.05 eV on a centre and 1 point on a share nine times in ten, but another choice of orbitals often changes a share by 10 to 60% of itself, and typically moves a centre by 0.1 eV, or by 0.3 for an early metal's d and 0.7 for a metal's p."}, "notes": ["Our DFT code projects the states on free atoms' orbitals, made orthogonal by Löwdin's method, and our own script averages over energy, so counts and shares are approximate.", "A shell's centre is the mean energy of the middle 80% of its filled states, over all its element's atoms, and its marks are the means around their 10% and 90% points. Its count includes its share of the bonds, so a formally empty shell has one too.", "Energies are from the Fermi level, and states are counted down to −12 eV, or −17 for Al 3p. A shell may have gaps between its marks, so its centre is a mean and needn't be a level. Weight in a distant band can pull a mark far out, and the centre too.", "Densities of states are of both spins, and are converged to about 5%, except beside narrow peaks and in dips. Those at the Fermi level are averaged over about 0.1 eV, so beside a steep edge they take in its tail.", "The rest of the states lies in shells that aren't named, such as most elements' outer s, or in no orbital, as between the atoms. Most metals' empty p shells aren't projected on, so their neighbours' counts and shares take in part of that weight."], "structure": {"cell": {"a": 4.214, "b": 12.643, "c": 5.963}, "sites": [["Ru", "2a", 0, 0, 0], ["Ru", "4i", 0, 0.3341, 0], ["Ru", "4j", 0, 0.3339, 0.5], ["Rh", "2d", 0, 0, 0.5], ["Al", "4l", 0, 0.5, 0.2499], ["Al", "8n", 0, 0.1676, 0.25]], "relaxed_in": "r²SCAN", "starting_structure": "a calculated one from the Alexandria database"}, "values": {"filled_shells": {"Ru 4d": {"electrons_per_atom": 7.6, "centre_eV": -2.1, "lower_mark_eV": -4.8, "upper_mark_eV": -0.5}, "Rh 4d": {"electrons_per_atom": 8.5, "centre_eV": -2.75, "lower_mark_eV": -5.1, "upper_mark_eV": -1.0}, "Al 3p": {"electrons_per_atom": 2.0, "centre_eV": -3.74, "lower_mark_eV": -7.1, "upper_mark_eV": -1.0}}, "states_at_the_fermi_level_per_eV_per_atom": 0.68, "mean_states_per_eV_per_atom_in_ranges_from_the_fermi_level": {"−1.5 to 0 eV": 1.13, "−0.3 to 0 eV": 0.82, "0 to 0.3 eV": 0.52, "0 to 1.5 eV": 0.24}, "shares_at_the_fermi_level_percent": {"Ru 4d": 79, "Al 3p": 11, "Rh 4d": 6, "the rest": 5}, "states_at_the_fermi_level_per_eV_per_atom_of_its_element": {"Ru 4d": 1.29, "Rh 4d": 0.47, "Al 3p": 0.15}}, "ground_state": {"method": "r²SCAN", "program": "our DFT code", "energy_above_hull_meV_per_atom": 2, "magnetic_order": "none"}, "notes_on_the_results": {"notes": ["Within 1.5 eV of the Fermi level the density of states, per eV and atom and averaged over about 0.1 eV, is highest (1.59) at −1.00 eV. It stays above half of that from −2.23 to −0.12 eV, which reaches beyond those 1.5 eV. Within 1.5 eV of the Fermi level it is lowest (0.11) at the upper end of that range."]}, "run_times": {"this_property": ["Our DFT code, r²SCAN single point with density of states (12 atoms, 486 k-points, 3,179-point k-mesh for the density of states): 38 s on 16 vCPUs (AMD EPYC)."]}}